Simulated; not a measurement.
{"formula": "GdInTeSe", "space_group": "R3m", "property": "magnetic ordering temperature, exchange couplings and magnons", "method": {"name": "r²SCAN+rVV10 fit to collinear orders' energies, with a classical Monte Carlo", "program": "The DFT code and UppASD 6.0.2", "known_error": "Our tests had too few crystals with such spins to give its error."}, "notes": ["These values belong to the calculated collinear order, which may well not be the real one, and another order would have others.", "The couplings are from the energies of collinear orders, with the relaxed crystal held. 14 runs were made, in cells of up to 16 atoms. The k-meshes have 40 to 100 points.", "The Curie–Weiss temperature is much rougher than an ordering temperature, and can have the wrong sign where couplings compete.", "With the same couplings, quantum spins S would have mean-field and Curie–Weiss temperatures (S + 1)/S times as large as these classical ones.", "The model leaves out the spins' dipolar energy, which matters where they order at a few kelvin.", "The values leave out spin–orbit coupling.", "The remaining notes are on the crystal's structure and ground state.", "Without spin–orbit coupling, a narrow gap in r²SCAN+rVV10 of a compound of Sb, Te, Hg or Tl can be too wide as well as too narrow.", "r²SCAN+rVV10 can choose the wrong magnetic order, or give one to a crystal that really has none."], "caution": "Some of these results are doubtful; see the notes after them.", "structure": {"cell": {"a": 4.28, "c": 23.562}, "sites": [["Gd", "3a", 0, 0, 0], ["In", "3a", 0, 0, 0.4934], ["Te", "3a", 0, 0, 0.2526], ["Se", "3a", 0, 0, 0.73]], "relaxed_in": "r²SCAN+rVV10", "starting_structure": "a calculated one from the Open Quantum Materials Database"}, "values": {"neel_temperature_K": null}, "ground_state": {"method": "r²SCAN+rVV10", "program": "dft", "energy_above_hull_meV_per_atom": 71, "magnetic_order": "antiferromagnetic"}, "notes_on_the_results": {"notes": ["The fit is too poor for any of the figures below to be given as a value. Such a misfit comes from couplings of more than two spins, from orbitals that are filled differently in different orders, or from longer couplings than could be fitted.", "They are fitted to E = −Σ J e·e over pairs of unit vectors, so a positive J favours parallel spins. There are 4 couplings, out to 8.6 Å, which take in those of longer bonds. Of the couplings, 2 are too small to tell from none, and taken as none. The fit misses the energies by 0.28 meV per spin, where those energies span 3.6 meV per spin. The spins are Gd 7.0 μB, by the orders' net moments.", "The chief couplings in meV, each with the first atom's number of such neighbours and how their spins lie: Gd–Gd −0.65 (6 at 4.28 Å, 67% opposed), −0.21 (6 at 8.23 Å, 33% opposed).", "All of one atom's couplings add up to: Gd +0.88 meV. In such a sum each counts as positive where it favours this order. In the model, parallel spins lie 3.0 meV per spin above this order, with the structure held.", "Cooled in UppASD, the model ends in a spiral or canted state, 0.56 meV per spin below this order. That gain is 56.2% of the cooled state's energy. In that state the Gd–Gd pairs at 4.28 Å that are parallel in this order have a mean cosine of −0.77, and the Gd–Gd pairs at 4.28 Å that are opposed in this order have a mean cosine of −0.34. The gain is under twice what the fit misses its own energies by, so it doesn't show which state is really lower.", "In a classical Monte Carlo (UppASD) the cooled state orders at 2.7 K, against 7.8 K in mean field. That state isn't the collinear order that was calculated. In one direction the order has next to no stiffness, so the Monte Carlo's figure depends much on the shape of the sample that was simulated, and isn't given as a value. The Curie–Weiss temperature is −20 K for these classical spins."]}, "run_times": {"this_property": ["r²SCAN+rVV10 single point, 6 runs (8 atoms, spin-polarised): from 17 s (100 k-points) to 32 s (80 k-points) on 4 vCPUs (Intel Xeon), summing to 2.5 min.", "r²SCAN+rVV10 single point, 8 runs (16 atoms, spin-polarised): from 19 s (48 k-points) to 43 s (40 k-points) on 16 vCPUs (Intel Xeon), summing to 3.5 min.", "UppASD, classical Heisenberg Monte Carlo temperature scan with the model's ground state (2 spins and 12 couplings per cell, supercells of some thousands of spins): 24 s on 16 vCPUs (Intel Xeon).", "Together these used 71 vCPU-minutes."]}}